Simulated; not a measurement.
{"formula": "TiSbS2", "space_group": "C2/c", "property": "orbital make-up of the electronic states", "method": {"name": "r²SCAN, with Löwdin's projections of the states", "program": "our DFT code", "known_error": "In our tests on 61 crystals, our DFT code and VASP agreed within 0.05 eV on a centre and 1 point on a share nine times in ten, but another choice of orbitals often changes a share by 10 to 60% of itself, and typically moves a centre by 0.1 eV, or by 0.3 for an early metal's d and 0.7 for a metal's p."}, "notes": ["Our DFT code projects the states on free atoms' orbitals, made orthogonal by Löwdin's method, and our own script averages over energy, so counts and shares are approximate.", "A shell's centre is the mean energy of the middle 80% of its filled states, over all its element's atoms, and its marks are the means around their 10% and 90% points. Its count includes its share of the bonds, so a formally empty shell has one too.", "Energies are from the Fermi level, and states are counted down to −17 eV. A shell may have gaps between its marks, so its centre is a mean and needn't be a level. Weight in a distant band can pull a mark far out, and the centre too.", "Densities of states are of both spins, and are converged to about 5%, except beside narrow peaks and in dips. Those at the Fermi level are averaged over about 0.1 eV, so beside a steep edge they take in its tail.", "The rest of the states lies in shells that aren't named, such as most elements' outer s, or in no orbital, as between the atoms. Most metals' empty p shells aren't projected on, so their neighbours' counts and shares take in part of that weight.", "These states are calculated without spin–orbit coupling, which would split Sb 5p."], "values": {"filled_shells": {"Ti 3d": {"electrons_per_atom": 2.8, "centre_eV": -3.22, "lower_mark_eV": null, "upper_mark_eV": -0.2}, "Sb 5s": {"electrons_per_atom": 1.9, "centre_eV": -9.05, "lower_mark_eV": -11.7, "upper_mark_eV": -3.2}, "Sb 5p": {"electrons_per_atom": 2.8, "centre_eV": -3.4, "lower_mark_eV": null, "upper_mark_eV": -0.6}, "S 3p": {"electrons_per_atom": 4.6, "centre_eV": -4.1, "lower_mark_eV": -6.0, "upper_mark_eV": -2.3}}, "states_at_the_fermi_level_per_eV_per_atom": 0.51, "mean_states_per_eV_per_atom_in_ranges_from_the_fermi_level": {"−1.5 to 0 eV": 0.3, "−0.3 to 0 eV": 0.5, "0 to 0.3 eV": 0.53, "0 to 1.5 eV": 0.78}, "shares_at_the_fermi_level_percent": {"Ti 3d": 58, "Sb 5p": 23, "S 3p": 11, "Sb 5s": 2, "the rest": 6}, "states_at_the_fermi_level_per_eV_per_atom_of_its_element": {"Ti 3d": 1.18, "Sb 5s": 0.045, "Sb 5p": 0.46, "S 3p": 0.11}}, "structure": {"cell": {"a": 16.838, "b": 3.375, "c": 5.965, "beta": 96.16}, "sites": [["Ti", "4c", 0.25, 0.25, 0], ["Sb", "4e", 0, 0.1409, 0.25], ["S", "8f", 0.1644, 0.2445, 0.305]], "relaxed_in": "r²SCAN", "starting_structure": "a calculated one from the Alexandria database"}, "ground_state": {"method": "r²SCAN", "program": "our DFT code", "energy_above_hull_meV_per_atom": 89, "magnetic_order": "none"}, "notes_on_the_results": {"notes": ["Part of Ti 3d lies far down, among the s bands, which pull its lower mark down to −8.3 eV, so that isn't given as a value.", "Part of Sb 5p lies far down, among the s bands, which pull its lower mark down to −8.6 eV, so that isn't given as a value.", "Within 1.5 eV of the Fermi level the density of states, per eV and atom and averaged over about 0.1 eV, is highest (1.19) at +1.30 eV. Within 1.5 eV of the Fermi level it is lowest (0.16) at −0.90 eV."]}, "run_times": {"this_property": ["Our DFT code, r²SCAN single point with density of states (8 atoms, 726 k-points, 4,400-point k-mesh for the density of states): 55 s on 16 vCPUs (AMD EPYC)."]}}